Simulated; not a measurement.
{"formula": "La4Cu6MnS10", "space_group": "P-1", "property": "relaxed structure and ground state", "method": {"name": "SCAN", "program": "VASP 6.6.1", "in_general": "The crystal is relaxed with density functional theory in VASP, a plane-wave PAW code, using SCAN, a meta-GGA functional, with spin. DFT starts from a learned potential's guess (PET-MAD or PET-OMat) where that lies near the starting structure, and from the starting structure too where the guess goes far. A few collinear magnetic orders are tried wherever a moment survives, and the relaxation keeps the starting symmetry unless such an order lowers it. All this is at 0 K, for perfectly ordered crystals, without zero-point energy, spin–orbit coupling, a Hubbard U or long-range dispersion forces. VASP gives the energies, forces and stresses, and our own optimiser moves the atoms and the cell, with the stress corrected for the finite cutoff."}, "caution": "Some of these results are doubtful; see the notes after them.", "structure": {"cell": {"a": 6.59, "b": 7.285, "c": 8.815, "alpha": 83.54, "beta": 74.24, "gamma": 89.8}, "sites": [["La", "2i", 0.2231, 0.4268, 0.6727], ["La", "2i", 0.4415, 0.0892, 0.2524], ["Cu", "2i", 0.0566, 0.8399, 0.5489], ["Cu", "2i", 0.168, 0.4061, 0.0735], ["Cu", "2i", 0.2745, 0.7048, 0.1534], ["Mn", "1a", 0, 0, 0], ["S", "2i", 0.0285, 0.9139, 0.2831], ["S", "2i", 0.1798, 0.4061, 0.3316], ["S", "2i", 0.1789, 0.6933, 0.9188], ["S", "2i", 0.3735, 0.2074, 0.9258], ["S", "2i", 0.4095, 0.7711, 0.5001]], "relaxed_in": "SCAN", "starting_structure": "a measured one from the Crystallography Open Database", "before_relaxation": {"space_group": "P-1", "cell": {"a": 6.608, "b": 7.325, "c": 8.784, "alpha": 83.46, "beta": 74.4, "gamma": 90}, "sites": [["La", "2i", 0.2226, 0.4264, 0.6741], ["La", "2i", 0.4391, 0.0902, 0.2543], ["Cu", "2i", 0.0617, 0.8378, 0.5549], ["Cu", "2i", 0.1653, 0.4006, 0.0739], ["Cu", "2i", 0.2822, 0.6996, 0.1607], ["Mn", "1a", 0, 0, 0], ["S", "2i", 0.028, 0.9134, 0.2838], ["S", "2i", 0.182, 0.4085, 0.3344], ["S", "2i", 0.1878, 0.6903, 0.9166], ["S", "2i", 0.3669, 0.199, 0.9267], ["S", "2i", 0.4161, 0.7692, 0.4976]]}}, "values": {"volume_Å3_per_atom": 19.26, "density_g_per_cm3": 5.39, "formation_energy_eV_per_atom": -1.419, "band_gap_eV": 1.63, "least_direct_gap_eV": 1.88, "magnetic_order": "ferromagnetic", "net_spin_moment_μB_per_formula_unit": 5.0, "largest_atomic_spin_moment_μB": 4.33}, "measured": ["Measured at an unlisted temperature: a = 6.608 Å, b = 7.325 Å, c = 8.784 Å, α = 83.46°, β = 74.40° and γ = 90.00° (Ijjaali et al., Journal of Solid State Chemistry 172, 127, 2003; COD 1531571). The relaxed volume is 0.5% smaller. In the measured cell, the relaxed fractional coordinates put every atom within 0.10 Å of its measured place. One Cu atom's nearest Cu in the measured crystal lies at 2.67 Å, and in the relaxed one those two lie 2.57 Å apart. Either the calculation or the measurement may be at fault, since published coordinates are often much less sure than the cell."], "notes_on_the_results": {"notes": ["Relaxed La₄Cu₆MnS₁₀: space group P-1, 21 atoms in the primitive cell, 19.26 Å³ per atom, 5.39 g/cm³", "Neighbours: La1 has 7 S at 2.87 to 3.12 Å and 4 Cu at 3.25 to 3.44 Å [1 more S at 3.86 Å]. La2 has 7 S at 2.89 to 3.06 Å and 4 Cu at 3.30 to 3.45 Å. Cu1 has 4 S at 2.31 to 2.42 Å, 1 Cu at 2.57 Å and 3 La (1 at 3.34, 1 at 3.37 and 1 at 3.45 Å) [CuS₄ tetrahedron, angles 101 to 115°]. Cu2 has 4 S at 2.25 to 2.38 Å, 1 Cu at 2.52 Å, 3 La (1 at 3.25, 1 at 3.43 and 1 at 3.44 Å) and 1 Mn at 3.35 Å [CuS₄ tetrahedron, angles 98 to 118°; 1 more Cu at 3.10 Å]. Cu3 has 4 S at 2.30 to 2.51 Å, 1 Cu at 2.52 Å, 1 Mn at 3.22 Å and 2 La at 3.30 and 3.31 Å [CuS₄ tetrahedron, angles 102 to 118°]. Mn has 6 S (2 at 2.56, 2 at 2.60 and 2 at 2.77 Å) [MnS₆ octahedron, angles 85 to 95°]. S1 has 3 Cu (1 at 2.37, 1 at 2.40 and 1 at 2.42 Å), 1 Mn at 2.56 Å and 2 La at 2.92 and 2.94 Å. S2 has 3 Cu (1 at 2.30, 1 at 2.34 and 1 at 2.51 Å) and 3 La (1 at 2.91, 1 at 2.92 and 1 at 3.12 Å). S3 has 3 Cu (1 at 2.33, 1 at 2.36 and 1 at 2.38 Å), 1 Mn at 2.60 Å and 2 La at 2.91 and 3.03 Å. S4 has 2 Cu at 2.25 and 2.30 Å (113° apart), 1 Mn at 2.77 Å and 3 La (1 at 2.89, 1 at 2.98 and 1 at 3.06 Å). S5 has 1 Cu at 2.31 Å and 4 La at 2.87 to 2.97 Å. The shortest La–Mn distance is 3.84 Å.", "Formation energy: −1.419 eV per atom, from double hcp La (space group P6_3/mmc), fcc Cu (space group Fm-3m), antiferromagnetic δ-Mn (space group Im-3m, not its usual form) and orthorhombic S₈ (space group Fddd).", "Magnetism: undecided, since the lowest states are too close to rank with confidence. One has opposed spins and no net moment, and the results here are for another, which is ferromagnetic, with a net moment of 5.00 μB per formula unit (μ₀M = 0.144 T). The moments within atomic spheres, whose radii are about 0.4 of each atom's shortest bond and so grow with it, are Mn 4.33 μB.", "No state is clearly lower than this one, of those found from eight collinear starts. On the structure relaxed from parallel spins, rougher runs with fewer k-points give the states these energies in meV per Mn, by the share of Mn–Mn pairs that are opposed: all at 6.59 Å, none at 7.29 Å and all at 8.81 Å, −13.2; all at 6.59 Å, all at 7.29 Å and all at 8.81 Å, −12.4; none at 6.59 Å, all at 7.29 Å and all at 8.81 Å, −10.7; none at 6.59 Å, none at 7.29 Å and all at 8.81 Å, −8.5; parallel, 0. With each relaxed and with the full k-points, the best other state (all at 6.59 Å, all at 7.29 Å and none at 8.81 Å) lies 3.0 meV per Mn lower. That is within these runs' error, and here parallel spins are shown. The list leaves out further states, from −6.8 up.", "The rougher runs and the final ones disagree by far more than their k-points explain, so they probably reached different fillings of the orbitals. So the differences from parallel spins in the list aren't couplings of the spins and aren't counted as such, and the order is in doubt.", "Band gap (SCAN): 1.63 eV, from the top of the valence bands at the zone-boundary point k = (0, 0, 0.5) in the majority spin to the bottom of the conduction bands at a point near k = (0.49, 0.04, 0.47) in the other. The least direct gap within one spin is 1.88 eV, at a point near k = (0.04, 0, −0.04). Here k is in the reciprocal axes of the conventional cell."], "on_the_method": {"caveats": ["The rougher runs and the final ones disagree by far more than their k-points explain, so they probably reached different fillings of the orbitals. So the differences from parallel spins in the list aren't couplings of the spins and aren't counted as such, and the order is in doubt."]}}, "run_times": {"this_calculation": ["The learned potential PET-OMat, first guess at the structure, which DFT may not use (21 atoms): 13 s on 4 vCPUs (AMD EPYC).", "VASP, SCAN single point, 15 runs (spin-polarised): from 9.6 min (21 atoms, 18 k-points, light settings) to 5.2 h (42 atoms, 6 k-points, light settings) on 16 vCPUs, summing to 37 h.", "VASP, SCAN single point, 3 runs (42 atoms, 36 k-points, spin-polarised): 3.1 to 5.5 h each on 32 vCPUs (AMD EPYC), summing to 12 h.", "The learned potential PET-OMat, finite-difference Hessian to precondition DFT's relaxation, 2 runs: 14 s (42 atoms) and 19 s (21 atoms) on 4 vCPUs.", "VASP, SCAN relaxation, 3 runs (spin-polarised): from 55 min (21 atoms, 18 k-points, 6 steps) to 5.9 h (42 atoms, 8 k-points, 4 steps) on 32 vCPUs, summing to 12 h.", "VASP, SCAN single point with band energies (21 atoms, 48 k-points, bands at 212 k-points, spin-polarised): 2.0 h on 32 vCPUs (AMD EPYC).", "Together these used 1416 vCPU-hours."]}}